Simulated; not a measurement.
{"fragment": "SiHI2", "formula": "SiHI2", "covered_by": "Cl*, 8 in the cell, or 6.9 a nm²", "face": "NiSi(111)", "about": "Part of a network of reactions for the thermal atomic layer deposition of NiSi on itself. The slab was cut from the crystal at rev-vdW-DF2's lattice (a = 5.156, b = 3.364, c = 5.600 Å), and is 8.2 Å thick, with its lowest 57% of atoms held and Ni and Si outermost. In rev-vdW-DF2 it had the lowest surface energy, by only 1 to 3%, of 39 endings of 9 low-index faces that aren't polar, each in its smallest cell, at chemical potentials midway between those of the film's equilibria with its two neighbouring solids. In rev-vdW-DF2's tests of this slab with Cl, CO and an adatom, a finer k-mesh than the energies' moved an energy of adsorption by up to 0.01 eV (0.8%), a wider cell (where the site was the same) by 0.009 eV (0.7%), and more held layers by 0.03 eV (2.3%), where the percentages are of those energies' mean size.", "method": "Plane-wave PAW DFT in our DFT code. rev-vdW-DF2 made the structures and vibrations, from starts that learned potentials proposed, and r²SCAN+rVV10, optB88-vdW and RPBE are single points on those structures. optB88-vdW is close kin to rev-vdW-DF2, so their agreement shows little. RPBE has no dispersion, so it binds large fragments too weakly, to the slab and to each other. A star marks what is adsorbed. Energies are electronic, with no zero-point energy unless they say so. PET-MAD ran with D3 dispersion. The slab is Ni42Si48, with its lowest 51 atoms held, in a cell of 1.16 nm² by 25 Å, with a dipole correction. Its k-mesh is 2×2 shifted for structures and 3×3 shifted for energies, which are extrapolated from a Gaussian smearing of 0.2 eV. Each energy had a search for lower electronic states. rev-vdW-DF2's also tested for a magnet, and the other methods have spin only where it found one. In a bond or a structure the slab's atoms are marked (s) and the layer's (l), and z is from the slab's highest atom under the layer alone. Atoms count as bonded within 1.22 times the sum of their covalent radii plus 0.1 Å, and hollows of different stacking aren't told apart. Wavenumbers are with the slab held still, so by the reduced mass the stretch of a bond to one of its atoms is too low, by up to about half where that atom is much the lighter. The layer is held still too, so the stretch of a heavy atom's bond to one of its light atoms can be several times too low. The layer's copies are spectators, and whatever the equation names is added to them. Every structure has that same count, which stay whole on the slab but are arranged anew, and its energy is taken against the layer alone, as its own search arranged it, which needn't be the lowest way. What is added can squeeze the spectators into the rest of a small cell, which can cost more than on a wide face at this coverage. Only a metal atom that is added, bare or in a complex, may bond to spectators, and not if one of its ligands is their like. Any other bond to one counts as another species, and so as another step. Whether such a layer would form, or last at a process's temperature, isn't tested here.", "the_layer_alone_in_rev-vdW-DF2": {"copies_by_their_bonds": {"Cl to 1 Si": 6, "Cl to 1 Ni and 1 Si": 2}}, "known_errors": ["Against 9 binding energies of H, O and small molecules on Ru, Rh and Ir, derived from measurements, the mean absolute error was 0.33 eV (29% of the mean size) in rev-vdW-DF2, 0.49 (43%) in r²SCAN+rVV10, 0.33 (29%) in optB88-vdW and 0.29 (25%) in RPBE. In rev-vdW-DF2, all of them were too strong. RPBE's error is mostly that of NH₃ and two alkanes, which it binds too weakly or not at all. In rev-vdW-DF2, 7 differences between them of over 0.2 eV (0.61 on average) were 25% off, and 100% had the right sign. So rev-vdW-DF2 missed our pass mark (0.2 eV and 25%, with differences under 50% off and 85% right in sign). Trends between faces are barely tested. No measured case had a halogen, a precursor or a large ligand, or was on Mo or a compound.", "That check is of clean faces. Among spectators only two values were checked, water's binding among O on Ru and CO's barrier to burning among O on Rh (with 0.44 of a layer, against the measured 0.5), and the mean absolute error was 0.18 eV (20% of the mean size) in rev-vdW-DF2, 0.33 (37%) in r²SCAN+rVV10, 0.18 (21%) in optB88-vdW and 0.27 (30%) in RPBE. These are too few for a pass.", "A lower arrangement may exist. A fragment that is no step's reactant has seldom had such a start.", "Of 161 random states and tops on covered faces, a search twice as long from another seed found one lower by over 0.1 eV for 29 (18%), by 1.12 eV at most, and only a higher one for 25. It found one for 1 of the 2 that had none.", "In 14 random cases with no spin in the narrower cells, VASP's r²SCAN+rVV10 gave the saddles' heights over their two ends within 0.008 eV of this program's on average (1.0% of their mean size), and 0.04 eV at worst."], "search": "The learned potential PET-MAD relaxed 62 starts, and then 32 changes to the lowest. Some were set aside, as a spectator rose out of contact with the slab (8 starts); it bonded to a spectator (8 starts); it broke up (3 starts). Another learned potential relaxed the lowest again. DFT relaxed 5 of the proposed structures.", "reaction": "2 HI(g) + SiH4(g) → SiHI2* + 2.5 H2(g)", "its_energy_eV": {"covered": {"rev-vdW-DF2": -1.56, "r²SCAN+rVV10": -1.73, "optB88-vdW": -1.56, "RPBE": 0.12, "range": "1.85 eV, 149% of their mean size (0.17 eV without RPBE)", "signs": "differ, but only by RPBE's"}, "clean": {"rev-vdW-DF2": -2.79, "r²SCAN+rVV10": -2.93, "optB88-vdW": -2.8, "RPBE": -1.67}}, "rise_from_the_clean_face_eV": {"rev-vdW-DF2": 1.23, "r²SCAN+rVV10": 1.21, "optB88-vdW": 1.24, "RPBE": 1.78, "range": "0.57 eV, 42% of their mean size (0.03 eV without RPBE)", "signs": "agree"}, "in_rev-vdW-DF2": {"bonded": "Si to 1 Ni and 1 Si; H to 1 Ni", "bonded_on_the_clean_face": "Si to 1 Ni; I to 1 Si", "bonds_to_the_slab_Å": {"Si2–Si(s)": [2.38], "Si2–Ni(s)": [2.44], "H3–Ni(s)": [1.63]}, "own_bonds_Å": {"I1–Si2": 2.46, "Si2–H3": 1.62, "Si2–I4": 2.46}, "bader_charge_e": 0.05, "bader_charges_e": {"I1": -0.38, "Si2": 1.29, "H3": -0.5, "I4": -0.36}, "work_function_eV": {"the_layer_alone": 5.57, "with_it": 5.4}, "wavenumbers_cm-1": "37 51 56 59 73 116 208 357 384 613 1325 1521", "to_the_nearest_spectators_Å": ["I4–Cl(l) 3.32", "I4–Cl(l) 3.52", "I1–Cl(l) 3.54"], "structure_Å": "I1 0.00 0.00 3.56; Si2 0.86 1.54 1.84; H3 -0.51 2.29 1.41; I4 1.80 3.37 3.18; Si(s) 1.30 0.58 -0.29; Ni(s) -0.24 2.34 -0.19; Cl(l) 4.59 4.72 1.97; Cl(l) -1.21 4.80 2.05; Cl(l) 2.68 -1.53 1.83"}, "doubts": ["Some of these results are doubtful; see the notes after them."], "notes_on_the_results": {"doubts": ["In rev-vdW-DF2 1 of 5 starts of SiHI2* on the clean face didn't stay as they were. The lowest of those became SiI2* + H*, 0.13 eV below the given state, which may be short-lived."]}, "run_times": ["a search for a fragment's layers with the learned potential PET-MAD (106 atoms): 2,197 s on 16 vCPUs (AMD EPYC).", "anneals by molecular dynamics, and relaxations with a learned potential, and not DFT (98 atoms): 112 s on one shared H100.", "relaxations with a learned potential, and not DFT, 2 runs (98 to 102 atoms): 1 s each on one shared H100.", "rev-vdW-DF2 relaxation of a slab in our DFT code, 9 runs (98 to 102 atoms): 70 to 150 s each on 16 vCPUs (AMD EPYC).", "rev-vdW-DF2 single point on a slab in our DFT code, with a search for lower electronic states, 3 runs (98 to 102 atoms): 60 to 374 s each on 16 vCPUs (AMD EPYC, Intel Xeon).", "a search for a fragment's poses with the learned potential PET-MAD (94 atoms): 445 s on 16 vCPUs (AMD EPYC).", "a search for a fragment's poses among spectators with the learned potential PET-MAD (102 atoms): 342 s on 16 vCPUs (AMD EPYC).", "r²SCAN+rVV10 single point on a slab in our DFT code, with a search for lower electronic states, 2 runs (98 to 102 atoms): 175 to 278 s each on 16 vCPUs (AMD EPYC).", "optB88-vdW single point on a slab in our DFT code, with a search for lower electronic states, 2 runs (98 to 102 atoms): 86 to 107 s each on 16 vCPUs (AMD EPYC, Intel Xeon).", "RPBE single point on a slab in our DFT code, with a search for lower electronic states, 2 runs (98 to 102 atoms): 48 to 53 s each on 16 vCPUs (AMD EPYC).", "rev-vdW-DF2 force constants of an adsorbate by finite differences in our DFT code (102 atoms): 360 s on 16 vCPUs (AMD EPYC)."]}